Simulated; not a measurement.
{"film": "amorphous In–Zn oxide (In:Zn = 1:3)", "defect": "one added H", "method": "Plane-wave PAW DFT in VASP 6.6.1, with the potentials In_d, Ga_d_GW, Zn, O and H, at 450 eV, in a periodic amorphous cell of about 72 metal atoms, made self-consistent at the one k-point (¼, ¼, ¼). Each run begins with a rough one in PBEsol, which in a charged cell gives a BRMIX warning, as it starts from neutral atoms. Every run is a single point at a structure that r²SCAN relaxed in our DFT code, in a cell that a learned potential had quenched. A defect's structure is a minimum from a search about one site. It needn't be the lowest there, nor its charge the stable one. The cell has one defect for about 100 O, and a uniform background cancels any charge. Its O are matched to the perfect film's by the least movement, which also names any vacant site, and a distance from the defect is from the nearest of that site and its H. r²SCAN and LAK are meta-GGAs, and HSE06 is a screened hybrid. A quadrupole coupling, as NMR sees it, is C_Q = eQV_zz/h, where V_zz is the largest principal value in size of the electric field gradient at the nucleus, with the atoms at rest and no spin. η is that tensor's asymmetry, from 0 to 1, and near 1 the sign of C_Q means little. Q is 2.85783 for ²H, −25.58 for ¹⁷O, 772 for ¹¹⁵In, 107 for ⁷¹Ga and 122 for ⁶⁷Zn, in mb (Pyykkö, Mol. Phys. 116, 1328, 2018), the last good to 8%. The cores are frozen, so their polarisation is left out. The atoms described are any H, any hydroxyl's O, the nearest metal to any H on metal and, where electrons are trapped, the nearby metal or pair of metals whose spheres gain most s electrons in r²SCAN. Beside an H, those must also match the metals that hold the electrons in our DFT code. If that leaves no O or no metal, the most changed one is added, which is that within 4 Å whose 1s level the defect moves most, up or down. In, Ga and Zn count as bonded to O within 2.65, 2.35 and 2.5 Å, and to H within 2.45, 2.2 and 2.25, and H to O within 1.3.", "film's_making": "The film is modelled by 7 cubic, periodic and stoichiometric cells of 153 atoms, with no surface and no hydrogen of their own. A learned potential cooled each from a melt, at 30 K/ps from 1,900 to 700 K, at no pressure. Most compositions were cooled more slowly, but those like this one then tend to crystallise. 3 more of this film's cells were dropped for beginning to crystallise. r²SCAN relaxed the cells to zero pressure, though a cube keeps a shear stress of about 1 GPa, and aged them: it put a vacancy (neutral, and +2) or a proton at each O, or a hydride beside each metal atom, relaxed, undid that and relaxed again, and kept any form that was over 0.04 eV lower with no O–O or metal–metal bond. A wider search can still find lower ones. A sputtered or ALD film isn't made so, and its structure may differ.", "known_errors": "Against PySCF's r²SCAN with all electrons in 11 small molecules, the gradients at In, Ga and Zn were on average 10 to 12% too small with the usual potentials, and 2 to 4% with semicore ones, which free the next s and p shells. With either they were about 4% too small at O, and 3% too large at H. In four cells of amorphous InGaZnO₄, semicore potentials raised In's by 10%, Ga's by 9% and Zn's by 4%. No value here is corrected for that. In five defects' cells with the usual potentials, a cutoff of 600 eV or four k-points moved an element's in r²SCAN by under 1% on average. No larger cell was tried, and no second code has repeated a film.", "lab_check": "Against seven measured couplings of Zn, Ga and O in crystalline oxides and hydroxides, r²SCAN's median miss was 20%, which misses our bar of 15%, LAK's 20% and HSE06's 18%. r²SCAN's were 20 to 26% too small at three Ga, 43% at the one Zn, and up to 17% too large at three O. With semicore potentials, which we tried afterwards, its median miss was 18%. We found none at In or H, or in a film.", "series": "Quadrupole couplings: added H atoms in amorphous In–Zn oxide (In:Zn = 1:3)", "cell": {"name": "cell 6, site 133", "atoms_with_no_defect": "In18 Zn54 O81", "side_Å": 12.46, "film's_density_g/cm³": 6.03}, "charge": "−1", "hydrogen_is": "H on metal", "atoms_within_4_Å_of_the_defect_or_described_below,_by_their_numbers_in_this_cell,_xyz_in_Å": "H 153: 0.00 0.00 0.00; In 3: 0.29 0.51 1.66; Zn 32: -0.53 0.12 -2.47; O 149: 0.41 1.67 -1.90; Zn 57: 2.03 1.38 -0.80; Zn 51: -2.74 0.02 0.23; O 111: -1.90 -0.14 2.00; O 112: 0.45 -1.60 -2.33; O 133: 2.35 1.21 1.15; O 139: -2.39 -0.18 -1.71; O 125: 0.54 -1.32 2.76; Zn 59: -1.27 -1.94 2.20; Zn 31: 2.25 -1.59 -1.64; O 72: -1.25 -2.94 0.38; Zn 25: -0.92 2.95 -1.32; O 121: 2.54 -2.26 0.15; O 89: 0.13 2.33 2.66; O 150: -1.64 3.18 0.42; Zn 58: 1.72 -2.58 1.92; In 13: -1.02 -3.00 -1.81; O 88: 3.10 0.12 -1.96", "about_this_form": ["This form came from a search for H on metal, which usually isn't the lowest at this charge: in r²SCAN a hydroxyl beside a metal–metal bond is often lower."], "nuclei": [{"nucleus": "²H of atom 153", "is": "an H on metal", "neighbours_(and_how_many_O_each_metal_has)": "In at 1.76 Å (4 O); nearest O at 2.56 and 2.76 Å", "C_Q_MHz": {"r²SCAN": 0.055, "LAK": 0.057, "HSE06": 0.055}, "η": {"r²SCAN": 0.12, "LAK": 0.13, "HSE06": 0.13}}, {"nucleus": "¹⁷O of atom 149", "is": "the most changed O within 4 Å", "neighbours_(and_how_many_O_each_metal_has)": "Zn at 1.90 Å (4 O), Zn at 1.94 Å (4 O), Zn at 1.98 Å (4 O), Zn at 2.25 Å (5 O)", "from_the_defect_Å": 2.56, "in_the_perfect_film": "Zn at 2.00 Å (4 O), Zn at 2.03 Å (4 O), Zn at 2.04 Å (4 O), In at 2.31 Å (5 O)", "moved_from_there_Å": 1.3, "in_the_perfect_film_in_r²SCAN": {"C_Q_MHz": -2.76, "η": 0.33}, "C_Q_MHz": {"r²SCAN": 2.66, "LAK": 2.49, "HSE06": 2.73}, "η": {"r²SCAN": 0.74, "LAK": 0.77, "HSE06": 0.72}}, {"nucleus": "¹¹⁵In of atom 3", "is": "the nearest metal to an H on metal", "neighbours": "O at 2.08, 2.15, 2.24 and 2.31 Å; H at 1.76 Å; nearest metal Zn at 2.95 Å", "from_the_defect_Å": 1.76, "in_the_perfect_film": "O at 2.09, 2.13, 2.16, 2.19 and 2.31 Å; nearest metal Zn at 2.99 Å", "moved_from_there_Å": 0.26, "in_the_perfect_film_in_r²SCAN": {"C_Q_MHz": -184, "η": 0.89}, "C_Q_MHz": {"r²SCAN": -304, "LAK": -302, "HSE06": -318}, "η": {"r²SCAN": 0.54, "LAK": 0.53, "HSE06": 0.55}}], "other_atoms_within_4_Å": {"columns": "the atom (and its neighbours), its distance from the defect in Å, C_Q in MHz in the perfect film in r²SCAN, the same here in r²SCAN, LAK and HSE06, and η here in r²SCAN", "rows": ["Zn 32 (4 O) 2.53 15.3 -16.2 -16.4 -16.8 0.86", "Zn 57 (4 O) 2.58 11.5 -14.3 -14.5 -14.8 0.98", "Zn 51 (4 O) 2.75 -20.5 -21.4 -21.8 -22.5 0.74", "O 111 (InZn3) 2.76 -1.54 1.50 1.52 1.46 0.50", "O 112 (In2Zn2) 2.86 -2.48 -2.46 -2.37 -2.56 0.20", "O 133 (In2Zn2, was In2Zn) 2.88 2.87 -1.86 -1.75 -1.94 0.92", "O 139 (InZn3) 2.94 -1.89 -2.23 -2.17 -2.23 0.45", "O 125 (InZn3) 3.11 2.06 -1.80 -1.77 -1.82 0.74", "Zn 59 (4 O) 3.19 -22.6 -24.2 -24.4 -25.5 0.64", "Zn 31 (4 O) 3.20 19.4 19.2 19.6 19.6 0.16", "O 72 (InZn3) 3.21 -2.43 -2.43 -2.27 -2.58 0.62", "Zn 25 (4 O) 3.36 -10.2 -15.7 -15.9 -16.5 0.27", "O 121 (InZn3) 3.40 2.49 2.50 2.26 2.67 0.86", "O 89 (In3Zn) 3.53 -2.01 -2.57 -2.38 -2.76 0.43", "O 150 (InZn2) 3.61 4.07 4.46 4.12 4.67 0.78", "Zn 58 (4 O) 3.65 -16.0 -16.4 -16.7 -17.2 0.72", "In 13 (5 O) 3.65 -118 -133 -131 -141 0.52", "O 88 (InZn3) 3.67 2.16 -1.54 -1.39 -1.69 0.91"]}, "run_times": ["r²SCAN ground state, with core levels and field gradients, in VASP, 2 runs (153 to 154 atoms): 536 to 679 s each on 16 vCPUs (AMD EPYC, Intel Xeon).", "LAK ground state, with core levels and field gradients, in VASP (154 atoms): 551 s on 16 vCPUs (AMD EPYC).", "HSE06 ground state, with core levels and field gradients, in VASP (154 atoms): 2,157 s on 16 vCPUs (Intel Xeon)."]}